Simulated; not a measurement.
{"formula": "C11H14N2O3", "space_group": "P1", "property": "refractive index and optical absorption", "method": {"name": "r²SCAN+rVV10 by independent particles, moved to HSE06's gap, without excitons, local fields, phonons or spin–orbit coupling", "program": "dft", "known_error": "In our tests on three crystals of molecules or rare-gas atoms the refractive index was 6 to 9% too high, partly because their relaxed cells are denser than the measured ones."}, "notes": ["Local fields, which are strong in a molecule or a molecular ion, would lower the index most along its bonds, and can halve the birefringence, though they hardly changed a carbonate's.", "The onsets rest on HSE06's gap, which is too narrow in such crystals, and leave out excitons, which lower a real edge and so take back much of that error, or reverse it. In our two tests, that gap lay 0.3 and 0.4 eV above the measured edge of absorption.", "Coordinates of k are in the reciprocal axes of the conventional cell.", "The remaining notes are on the crystal's structure and ground state.", "In a crystal of molecules, the gap in r²SCAN+rVV10 was typically 35 to 45% narrower than by G₀W₀ in our tests."], "values": {"refractive_index_at_long_wavelengths": 1.78, "electronic_permittivity": 3.15, "refractive_index_at_589_nm": 1.87, "refractive_index_at_589_nm_by_polarisation": {"at 28° from c": 1.68, "at 40° from a": 1.94, "at 38° from b": 1.97}, "birefringence_at_long_wavelengths": 0.212, "birefringence_at_589_nm": 0.282, "abbe_number": 9.4, "onset_of_direct_absorption_at_1_per_μm_eV": 3.45, "onset_above_band_gap_eV": 0.02, "onset_of_direct_absorption_at_10_per_μm_eV": 3.47, "direct_absorption_at_589_nm_per_μm": 0, "efficiency_of_an_ideal_solar_cell_0.5_μm_thick_by_direct_absorption_percent": 1.5}, "structure": {"cell": {"a": 8.23, "b": 8.1, "c": 8.413, "alpha": 97.83, "beta": 95.59, "gamma": 95.5}, "sites": [["C", "1a", 0, 0, 0], ["C", "1a", 0.025, 0.1069, 0.5027], ["C", "1a", 0.0729, 0.7922, 0.1635], ["C", "1a", 0.1428, 0.1042, 0.0647], ["C", "1a", 0.1725, 0.2615, 0.0026], ["C", "1a", 0.217, 0.8975, 0.2321], ["C", "1a", 0.2515, 0.0522, 0.1833], ["C", "1a", 0.3671, 0.4772, 0.4844], ["C", "1a", 0.435, 0.6307, 0.0237], ["C", "1a", 0.4343, 0.7671, 0.9183], ["C", "1a", 0.4658, 0.9229, 0.4063], ["C", "1a", 0.5104, 0.392, 0.5201], ["C", "1a", 0.5466, 0.3413, 0.6721], ["C", "1a", 0.6134, 0.3587, 0.4004], ["C", "1a", 0.6206, 0.2242, 0.965], ["C", "1a", 0.6832, 0.2593, 0.7024], ["C", "1a", 0.7511, 0.2751, 0.4307], ["C", "1a", 0.7877, 0.2254, 0.5804], ["C", "1a", 0.8813, 0.7023, 0.5902], ["C", "1a", 0.9164, 0.5259, 0.1421], ["C", "1a", 0.9641, 0.8452, 0.05], ["C", "1a", 1.0176, 0.6066, 0.6472], ["H", "1a", 0.0832, 0.2217, 0.4683], ["H", "1a", 0.1187, 0.04, 0.5583], ["H", "1a", 0.0846, 0.282, 0.9029], ["H", "1a", 0.1243, 0.6243, 0.4358], ["H", "1a", 0.2172, 0.5194, 0.891], ["H", "1a", 0.3616, 0.1337, 0.234], ["H", "1a", 0.3496, 0.5166, 0.3651], ["H", "1a", 0.3105, 0.7885, 0.8726], ["H", "1a", 0.4986, 0.8819, 0.9874], ["H", "1a", 0.4512, 0.0468, 0.4694], ["H", "1a", 0.4648, 0.3669, 0.7635], ["H", "1a", 0.5223, 0.8482, 0.4901], ["H", "1a", 0.5428, 0.9348, 0.3089], ["H", "1a", 0.4975, 0.1616, 0.9218], ["H", "1a", 0.5005, 0.7302, 0.8147], ["H", "1a", 0.5851, 0.4004, 0.2847], ["H", "1a", 0.612, 0.3566, 1.0061], ["H", "1a", 0.6739, 0.1658, 0.0641], ["H", "1a", 0.7651, 0.6377, 0.6123], ["H", "1a", 0.8297, 0.2476, 0.337], ["H", "1a", 0.8012, 0.5706, 0.1738], ["H", "1a", 0.897, 0.827, 0.6621], ["H", "1a", 0.8535, 0.7652, -0.0016], ["H", "1a", 0.8775, 0.7156, 0.4627], ["H", "1a", 0.9345, 0.4095, 0.1887], ["H", "1a", 0.9172, 0.5068, 0.0113], ["H", "1a", 0.9171, 0.0411, 0.9091], ["H", "1a", 0.9595, 0.0272, 0.3959], ["O", "1a", 0.0239, 0.5559, 0.7789], ["O", "1a", 0.0538, 0.642, 0.217], ["O", "1a", 0.3104, 0.8324, 0.3447], ["O", "1a", 0.5457, 0.6283, 0.1322], ["O", "1a", 0.7278, 0.2032, 0.8426], ["O", "1a", 0.9173, 0.1441, 0.6223], ["N", "1a", 0.1346, 0.5834, 0.5457], ["N", "1a", 0.2657, 0.5027, 0.5902], ["N", "1a", 0.2956, 0.3712, 0.0592], ["N", "1a", 0.3066, 0.5092, 0.983]], "relaxed_in": "r²SCAN+rVV10", "starting_structure": "a measured one from the Crystallography Open Database"}, "ground_state": {"method": "r²SCAN+rVV10", "program": "dft", "energy_above_hull_meV_per_atom": 236, "magnetic_order": "none"}, "notes_on_the_results": {"notes": ["Every transition is moved up by 0.77 eV, which makes the least direct gap 3.45 eV, as in HSE06. That is also its band gap, to within 0.02 eV.", "The transition across r²SCAN+rVV10's least direct gap, at a point near k = (−0.37, 0.44, 0.27), is weak: its Kane energy 2|p|²/m is 0.83 eV, as a mean over polarisations. The first transition at that point whose mean Kane energy is 1 eV or more lies 0.21 eV higher. But absorption is strong just above that gap, so the transition across the least direct gap doesn't describe the edge.", "Some polarisation reaches 1 per μm at 3.45 eV, and at 4.40 eV all of them do, a spread of 0.95 eV. The first polarisation lies at 28° from b and the last at 42° from b, 15° apart. In between, the strongest absorption falls back to 0.00 per μm, at 4.25 eV.", "Up to 10 eV, the mean ε₂, smoothed by 0.1 eV, has 6 peaks, of which the lowest in energy and the most prominent are 7.8 at 3.7 eV, 2.7 at 5.0 eV, 2.4 at 5.8 eV and 2.0 at 6.6 eV.", "The remaining notes are on the crystal's structure and ground state.", "Its volume ends 8% smaller than in the measured structure from which it began. The calculation leaves out thermal and zero-point expansion."]}, "run_times": {"this_property": ["HSE06 single point with band energies (60 atoms, 3×3×3 k-mesh, bands at 9 k-points): 74 s on 32 vCPUs (Intel Xeon).", "r²SCAN+rVV10 single point with independent-particle optics (60 atoms, 36 k-points, 224 bands, k·p interpolation between the k-points): 67 s on 16 vCPUs (Intel Xeon).", "r²SCAN+rVV10 single point with independent-particle optics (60 atoms, 36 k-points, 1 k-point for the optics, 82 empty bands): 39 s on 16 vCPUs (Intel Xeon).", "Together these used 68 vCPU-minutes."]}}